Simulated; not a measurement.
{"formula": "Fe13Ga3", "space_group": "Amm2", "property": "vacancy", "of": {"defect": "Ga vacancy", "site": ["Ga", "2b", 0.5, 0, 0.5345], "ends_as": "Fe on Ga's site beside a vacancy of Fe", "charge": 0}, "method": {"name": "r²SCAN supercell, relaxed in a fixed cell", "program": "dft", "known_error": "In 25 pure metals the vacancy's energy was 0.3 eV from the measured one on average and up to 1.1 eV off; no alloy or metallic compound was checked, and of magnetic compounds only two oxides, whose O vacancies were 0.3 and 0.9 eV too high."}, "notes": ["It is in a ferromagnetic supercell of 64 atoms that repeats every 10.0 Å.", "In the compound the chemical potential of Ga is at most its element's, and wherever it is lower, the vacancy costs less by as much.", "An element's sites are numbered in the order in which the structure lists them.", "The remaining notes are on the crystal's structure and ground state.", "r²SCAN puts the magnetic metals Cr, Fe and Co too low in energy beside many of their compounds, so one that has been made can seem unstable, most of all where that element is among its competing phases.", "r²SCAN can give a metal moments that are too large, or that the real one lacks, and can choose the wrong order."], "values": {"formation_energy_with_its_atom_put_in_its_element_eV": 1.46, "the_same_with_no_atom_moved_eV": 2.58, "element_as": "α-Ga (space group Cmce)", "change_of_net_moment_muB": 0.4}, "structure": {"cell": {"a": 8.188, "b": 5.702, "c": 8.298}, "sites": [["Fe", "2a", 0, 0, 0], ["Fe", "2a", 0, 0, 0.4878], ["Fe", "2b", 0.5, 0, 0.0238], ["Fe", "4c", 0.253, 0, 0.7493], ["Fe", "4d", 0, 0.2341, 0.7438], ["Fe", "4e", 0.5, 0.2523, 0.2801], ["Fe", "8f", 0.2474, 0.2495, 0.9964], ["Ga", "2b", 0.5, 0, 0.5345], ["Ga", "4c", 0.2446, 0, 0.2435]], "relaxed_in": "r²SCAN", "starting_structure": "a calculated one from the Alexandria database"}, "ground_state": {"method": "r²SCAN", "program": "dft", "energy_above_hull_meV_per_atom": 15, "magnetic_order": "ferromagnetic"}, "notes_on_the_results": {"notes": ["Of the sites that DFT relaxed, the cheapest is Ga1.", "Relaxing moves the nearest atoms: 12 Fe by between 2.21 Å inwards and 0.13 Å outwards. One Fe atom moves into the empty site and leaves its own, so the defect is an antisite beside a vacancy of Fe. The distances that shorten by 0.4 Å or more, to under 3.6 Å, are 1 Fe–Fe from 2.88 to 2.47 Å, 2 Fe–Fe from 3.96 to 2.50 Å, 1 Fe–Fe from 4.15 to 2.52 Å, 1 Fe–Fe from 5.03 to 2.66 Å, 2 Fe–Fe from 4.62 to 2.94 Å and 1 Fe–Fe from 4.74 to 2.97 Å.", "A learned potential (PET-OMat) gave DFT its first guesses. It also pushed the atoms around this vacancy to look for other minima, and the lowest that it reached in that way led DFT to the same energy as another starting structure. The potential also relaxed nearby atoms of other elements into the empty site. Only its lowest result was a further starting structure for DFT, with one Fe moved in from 2.6 Å away. That led to the lowest form. A form with the site still empty could persist behind a barrier, which wasn't calculated. Such a starting structure might lower another site too. Such a search can miss a still lower form. Also relaxed: Ga1 from its first guess, 0.58 eV higher (its largest move is Fe's 0.29 Å); Ga2, 0.81 eV higher (its largest move is Fe's 0.18 Å). Part of that comparison is only on the relaxation's coarser k-points."]}, "run_times": {"this_property": ["The learned potential PET-OMat, relaxations of a supercell with a vacancy (63 atoms, 2 defect positions): 39 s on 16 vCPUs (AMD EPYC).", "r²SCAN relaxation in a fixed cell, 3 runs (63 atoms, 3×3×3 k-mesh, spin-polarised): from 99 s (4 steps) to 4.5 min (7 steps) on 16 vCPUs (AMD EPYC), summing to 8.5 min.", "r²SCAN single point, 4 runs (spin-polarised): from 58 s (16 atoms, 768 k-points) to 6.0 min (63 atoms, 192 k-points) on 16 vCPUs (AMD EPYC), summing to 9.8 min.", "r²SCAN single point (16 atoms, 108 k-points, spin-polarised): 42 s on 4 vCPUs (AMD EPYC).", "r²SCAN relaxation in a fixed cell, 2 runs (3×3×3 k-mesh, spin-polarised): 6.3 min (63 atoms, 4 steps) and 7.3 min (64 atoms, 5 steps) on 16 vCPUs (Intel Xeon).", "r²SCAN single point, 2 runs (63 atoms, spin-polarised): 3.6 min (3×3×3 k-mesh) and 20 min (192 k-points) on 16 vCPUs (Intel Xeon).", "r²SCAN single point (63 atoms, 3×3×3 k-mesh, spin-polarised): 8.3 min on 4 vCPUs (Intel Xeon).", "Together these used 15 vCPU-hours.", "Its runs, timed or not, include those on the perfect crystal, but not any shared ones behind its element's energy.", "Besides those, the learned potential PET-OMat, relaxations with an atom of another element moved into the empty site: 3 min on 16 vCPUs (Intel Xeon), for 64 vacancies at once."]}}